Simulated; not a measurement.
{"fragment": "CH3CH2I", "formula": "C2H5I", "covered_by": "CH2CHCHCH2*, 2 in the cell, or 2.0 a nm²", "face": "Ru(0001)", "about": "Part of a network of reactions for the thermal atomic layer deposition of Ru on itself. The slab was cut from the crystal at rev-vdW-DF2's lattice (a = 2.711, c = 4.276 Å), and is 6.4 Å thick, with its lowest 50% of atoms held. In rev-vdW-DF2's tests of this slab with Cl, CO and an adatom, a finer k-mesh than the energies' moved an energy of adsorption by up to 0.01 eV (0.5%), a wider cell (where the site was the same) by 0.01 eV (0.6%), and more held layers by 0.07 eV (3.3%), where the percentages are of those energies' mean size.", "method": "Plane-wave PAW DFT in our DFT code. rev-vdW-DF2 made the structures and vibrations, from starts that learned potentials proposed, and r²SCAN+rVV10, optB88-vdW and RPBE are single points on those structures. optB88-vdW is close kin to rev-vdW-DF2, so their agreement shows little. RPBE has no dispersion, so it binds large fragments too weakly, to the slab and to each other. A star marks what is adsorbed. Energies are electronic, with no zero-point energy unless they say so. PET-MAD ran with D3 dispersion. The slab is Ru64, with its lowest 32 atoms held, in a cell of 1.02 nm² by 25 Å, with a dipole correction. Its k-mesh is 2×2 shifted for structures and 3×3 shifted for energies, which are extrapolated from a Gaussian smearing of 0.2 eV. Each energy had a search for lower electronic states. rev-vdW-DF2's also tested for a magnet, and the other methods have spin only where it found one. In a bond or a structure the slab's atoms are marked (s) and the layer's (l), and z is from the slab's highest atom under the layer alone. Atoms count as bonded within 1.22 times the sum of their covalent radii plus 0.1 Å, and hollows of different stacking aren't told apart. Wavenumbers are with the slab held still, so by the reduced mass the stretch of a bond to one of its atoms is too low, by up to about half where that atom is much the lighter. The layer is held still too, so the stretch of a heavy atom's bond to one of its light atoms can be several times too low. The layer's copies are spectators, and whatever the equation names is added to them. Every structure has that same count, which stay whole on the slab but are arranged anew, and its energy is taken against the layer alone, as its own search arranged it, which needn't be the lowest way. What is added can squeeze the spectators into the rest of a small cell, which can cost more than on a wide face at this coverage. Only a metal atom that is added, bare or in a complex, may bond to spectators, and not if one of its ligands is their like. Any other bond to one counts as another species, and so as another step. Whether such a layer would form, or last at a process's temperature, isn't tested here.", "the_layer_alone_in_rev-vdW-DF2": {"copies_by_their_bonds": {"C to 1 Ru (×2); C to 2 Ru; C to 3 Ru": 2}}, "known_errors": ["Against 9 binding energies of H, O and small molecules on Ru, Rh and Ir, derived from measurements, the mean absolute error was 0.33 eV (29% of the mean size) in rev-vdW-DF2, 0.49 (43%) in r²SCAN+rVV10, 0.33 (29%) in optB88-vdW and 0.29 (25%) in RPBE. In rev-vdW-DF2, all of them were too strong. RPBE's error is mostly that of NH₃ and two alkanes, which it binds too weakly or not at all. In rev-vdW-DF2, 7 differences between them of over 0.2 eV (0.61 on average) were 25% off, and 100% had the right sign. So rev-vdW-DF2 missed our pass mark (0.2 eV and 25%, with differences under 50% off and 85% right in sign). Trends between faces are barely tested. No measured case had a halogen, a precursor or a large ligand, or was on Mo or a compound.", "That check is of clean faces. Among spectators only two values were checked, water's binding among O on Ru and CO's barrier to burning among O on Rh (with 0.44 of a layer, against the measured 0.5), and the mean absolute error was 0.18 eV (20% of the mean size) in rev-vdW-DF2, 0.33 (37%) in r²SCAN+rVV10, 0.18 (21%) in optB88-vdW and 0.27 (30%) in RPBE. These are too few for a pass.", "A lower arrangement may exist. A fragment that is no step's reactant has seldom had such a start.", "Of 161 random states and tops on covered faces, a search twice as long from another seed found one lower by over 0.1 eV for 29 (18%), by 1.12 eV at most, and only a higher one for 25. It found one for 1 of the 2 that had none.", "In 14 random cases with no spin in the narrower cells, VASP's r²SCAN+rVV10 gave the saddles' heights over their two ends within 0.008 eV of this program's on average (1.0% of their mean size), and 0.04 eV at worst."], "search": "The learned potential PET-MAD relaxed 72 starts, and then 32 changes to the lowest. Another learned potential relaxed the lowest again. DFT relaxed 5 of the proposed structures.", "reaction": "CH3CH2I(g) → CH3CH2I*", "its_energy_eV": {"covered": {"rev-vdW-DF2": -1.23, "r²SCAN+rVV10": -1.34, "optB88-vdW": -1.31, "RPBE": -0.12, "range": "1.22 eV, 122% of their mean size (0.11 eV without RPBE)", "signs": "agree"}, "clean": {"rev-vdW-DF2": -1.43, "r²SCAN+rVV10": -1.64, "optB88-vdW": -1.4, "RPBE": -0.44}}, "rise_from_the_clean_face_eV": {"rev-vdW-DF2": 0.2, "r²SCAN+rVV10": 0.31, "optB88-vdW": 0.08, "RPBE": 0.33, "range": "0.25 eV, 109% of their mean size (0.23 eV without RPBE)", "signs": "agree"}, "in_rev-vdW-DF2": {"bonded": "I to 3 Ru", "bonded_on_the_clean_face": "I to 3 Ru", "bonds_to_the_slab_Å": {"I8–Ru(s)": [2.69, 2.74, 3.15]}, "own_bonds_Å": {"C1–H2": 1.11, "C1–H3": 1.1, "C1–H4": 1.1, "C1–C5": 1.5, "C5–H6": 1.1, "C5–H7": 1.1, "C5–I8": 2.33}, "bader_charge_e": 0.02, "bader_charges_e": {"C1": 0.02, "H2": 0.01, "H3": -0.0, "H4": 0.01, "C5": -0.14, "H6": 0.03, "H7": 0.02, "I8": 0.07}, "work_function_eV": {"the_layer_alone": 3.98, "with_it": 3.59}, "wavenumbers_cm-1": "42 58 68 85 100 117 205 240 330 683 872 916 1017 1094 1191 1347 1396 1416 1421 2862 2925 2941 2989 3040", "to_the_nearest_spectators_Å": ["I8–C(l) 3.72", "I8–C(l) 4.21"], "structure_Å": "C1 0.00 0.00 3.67; H2 0.23 -0.47 2.69; H3 0.89 -0.07 4.32; H4 -0.80 -0.60 4.13; C5 -0.46 1.42 3.48; H6 -1.32 1.53 2.81; H7 -0.57 2.01 4.40; I8 1.15 2.61 2.30; Ru(s) 0.19 3.67 -0.04; Ru(s) 1.53 1.31 -0.03; Ru(s) 2.93 3.70 -0.07; C(l) 1.68 6.29 2.16; C(l) -2.16 5.17 1.86"}, "run_times": ["a search for a fragment's layers with the learned potential PET-MAD (124 atoms): 1,649 s on 16 vCPUs (AMD EPYC).", "anneals by molecular dynamics, and relaxations with a learned potential, and not DFT (84 atoms): 85 s on one shared H100.", "relaxations with a learned potential, and not DFT, 2 runs (84 to 92 atoms): 1 to 2 s each on one shared H100.", "rev-vdW-DF2 relaxation of a slab in our DFT code, 9 runs (84 to 92 atoms): 66 to 815 s each on 16 vCPUs (AMD EPYC, Intel Xeon).", "rev-vdW-DF2 single point on a slab in our DFT code, with a search for lower electronic states, 3 runs (84 to 92 atoms): 29 to 487 s each on 16 vCPUs (AMD EPYC, Intel Xeon).", "a search for a fragment's poses with the learned potential PET-MAD (72 atoms): 176 s on 16 vCPUs (AMD EPYC).", "a search for a fragment's poses among spectators with the learned potential PET-MAD (92 atoms): 429 s on 16 vCPUs (Intel Xeon).", "r²SCAN+rVV10 single point on a slab in our DFT code, with a search for lower electronic states, 2 runs (84 to 92 atoms): 136 to 260 s each on 16 vCPUs (AMD EPYC, Intel Xeon).", "optB88-vdW single point on a slab in our DFT code, with a search for lower electronic states, 2 runs (84 to 92 atoms): 49 to 147 s each on 16 vCPUs (AMD EPYC, Intel Xeon).", "RPBE single point on a slab in our DFT code, with a search for lower electronic states, 2 runs (84 to 92 atoms): 37 to 50 s each on 16 vCPUs (AMD EPYC).", "rev-vdW-DF2 force constants of an adsorbate by finite differences in our DFT code, 2 runs (92 atoms): 438 to 1,286 s each on 16 vCPUs (AMD EPYC, Intel Xeon)."]}